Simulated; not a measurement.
{"formula": "TbBi", "space_group": "Fm-3m", "property": "plasma frequency and Fermi velocity", "method": {"name": "r²SCAN+rVV10", "program": "Our DFT code and BoltzTraP2 26.3.1", "known_error": "In our tests on 28 metals, its plasma frequencies missed the measured ones by 13% in the median and were mostly too high, most of all in the magnets Fe and FeSn, at 1.7 and 2.6 times the measured."}, "notes": ["BoltzTraP2 interpolated the bands from 120 irreducible k-points. The sums over the Fermi surface are at 300 K, without spin–orbit coupling. The plasma frequency is Drude's, unscreened. All electrons are taken to have one mean free path λ, which isn't calculated. Correlations that make electrons heavier are left out.", "The remaining notes are on the crystal's structure and ground state.", "Tb is calculated as trivalent, with its 4f electrons held in the core, so their moment and levels are left out. Its PAW file is pslibrary's, regenerated with an added f projector that was set by agreement with VASP.", "The ground state's values with spin–orbit coupling are our DFT code's without it, plus the changes that VASP finds in r²SCAN, since our DFT code can't add it with our PAW files that hold 4f electrons in the core."], "values": {"plasma_frequency_eV": 2.43, "rms_fermi_velocity_1e5_m_per_s": 7.72, "resistivity_times_mean_free_path_1e-16_ohm_m2": 66.0}, "structure": {"cell": {"a": 6.292}, "sites": [["Tb", "4a", 0, 0, 0], ["Bi", "4b", 0.5, 0.5, 0.5]], "relaxed_in": "r²SCAN+rVV10", "starting_structure": "a measured one from the Crystallography Open Database"}, "ground_state": {"method": "r²SCAN+rVV10", "program": "our DFT code", "energy_above_hull_meV_per_atom": 0, "magnetic_order_without_4f_moments": "none"}, "notes_on_the_results": {"notes": ["On their own k-mesh, these sums have 0.12 states per eV and atom at the Fermi level."]}, "run_times": {"this_property": ["Our DFT code, r²SCAN+rVV10 single point with band energies, 3 runs (2 atoms, 9×9×9 k-mesh): from 6 s (bands at 56 k-points) to 8 s (bands at 320 k-points) on 4 vCPUs (AMD EPYC), summing to 22 s.", "BoltzTraP2, band interpolation and Boltzmann transport, 2 runs (2 atoms, 4 bands): 8 s (56 irreducible k-points) and 8 s (120 irreducible k-points) on 4 vCPUs (AMD EPYC).", "Together these used 2.5 vCPU-minutes."]}}